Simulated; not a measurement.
{"formula": "HfSnS3", "space_group": "Pnma", "property": "point defect", "of": {"defect": "Al on Hf's site"}, "method": {"name": "HSE06 supercell at one k-point, with the atoms held where r²SCAN+rVV10 left them after a search in PBEsol, and corrected for its size", "program": "VASP 6.6.1, with our DFT code for the band gap and the permittivities, and pydefect 0.10.1 for the correction"}, "notes": ["Charges from +1 to −1 were calculated, in a supercell of 60 atoms whose images lie 9.9 Å apart. There, at one mean-value k-point, away from Γ, VASP relaxed ten defect structures with PBEsol, and then, with r²SCAN+rVV10, the best at each charge that the defect held. A relaxation stops, often at its first step in the second functional, once it is predicted to gain under 4 meV more in the first or 8 meV in the second, and that gain is counted. One that runs out of steps may have up to 50 meV left. The size correction (after Kumagai and Oba) uses a static permittivity of 15 to 28 by axis.", "VASP then ran HSE06 on three of the defect's structures and on the perfect cell, with the atoms held. Those are the states that were stable in r²SCAN or might become so, and the hybrid hasn't tested any other charge. The valence-band top is the perfect cell's highest level, moved by r²SCAN's step from its k-point to the true top, and the gap of 1.7 eV is HSE06's by our DFT code. These values leave out spin–orbit coupling, which hardly changes the ground state's gap.", "Only the nearest neighbours are listed, so longer bonds may be left out.", "The remaining notes are on the crystal's structure and ground state.", "The gap in r²SCAN+rVV10 is typically 20 to 30% too narrow, by our tests."], "caution": "Some of these results are doubtful; see the notes after them.", "structure": {"cell": {"a": 9.232, "b": 3.694, "c": 13.888}, "sites": [["Hf", "4c", 0.1604, 0.25, 0.0498], ["Sn", "4c", 0.0439, 0.25, 0.6712], ["S", "4c", 0.0142, 0.25, 0.8933], ["S", "4c", 0.1723, 0.25, 0.4942], ["S", "4c", 0.2691, 0.25, 0.2158]], "relaxed_in": "r²SCAN+rVV10", "starting_structure": "a measured one from the Crystallography Open Database"}, "values": {"host_band_gap_eV": 1.67, "stable_charges": [0, -1], "transition_levels": [{"charges": "0/-1", "above_valence_band_eV": null, "below_conduction_band_eV": null}]}, "ground_state": {"method": "r²SCAN+rVV10", "program": "our DFT code", "energy_above_hull_meV_per_atom": 0, "magnetic_order": "none"}, "notes_on_the_results": {"notes": ["A carrier is widely spread in the hybrid. In so small a cell its exchange with itself and the size correction then make its level too deep, so that isn't settled. In our tests such acceptors came out 0.15 to 0.35 eV deeper than measured.", "As the Fermi level rises through the gap, the defect's charge goes from 0 to −1. (0/−1) isn't settled, and came out 0.07 eV above the valence-band top and 1.60 eV below the conduction-band bottom. No positive state was found to be stable in the gap (though the crossing (+1/0) lies only 0.02 eV inside the valence band).", "Counting from the valence-band top, the study from r²SCAN+rVV10's energies, in the same gap, has (0/−1) shallow, about 0.021 eV from the valence-band top by a hydrogen-like model.", "At a charge of −1, it has 6 S at 2.38 to 2.49 Å, where Hf had 6 S at 2.51 to 2.58 Å. At a charge of 0, with one unpaired electron and 46% of the atoms' spin on three S and two Sn, it has 6 S at 2.39 to 2.49 Å, where Hf had 6 S at 2.51 to 2.58 Å.", "At a charge of 0 a carrier has a wide orbital, which in so small a cell gains up to 0.09 eV too much by exchange with itself, so it may be bound that much less."], "on_the_method": {"known_error": "Only two deep acceptors' levels were checked, which were 0.06 and 0.13 eV deeper than measured."}}, "run_times": {"this_property": ["Our DFT code, r²SCAN single point, 2 runs (20 atoms): 7 s (20 k-points) and 30 s (84 k-points) on 4 vCPUs (AMD EPYC).", "Our DFT code, r²SCAN single point with band energies, 2 runs (20 atoms, 20 k-points): 11 s (bands at 20 k-points) and 14 s (bands at 92 k-points) on 16 vCPUs (AMD EPYC).", "Our DFT code, HSE06 single point with band energies (20 atoms, 32 k-points, bands at 4 k-points): 3.8 min on 32 vCPUs (AMD EPYC).", "Our DFT code, r²SCAN single point with band energies (20 atoms, 48 k-points, bands at 4 k-points): 32 s on 4 vCPUs (AMD EPYC).", "Our DFT code, r²SCAN DFPT Γ-point phonons, permittivity and Born charges with their ground state (20 atoms, 60 k-points, further k-points of its own for the field's response): 3.5 min on 16 vCPUs (AMD EPYC).", "pydefect, finite-size charge corrections, 12 runs: 2 to 4 s each on 4 vCPUs, summing to 30 s.", "Its runs, timed or not, include those on the perfect crystal, and the semilocal search for the defect's structures."]}}